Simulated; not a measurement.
{"material": "amorphous Y₀.₉Ta₀.₁O₁.₆ on monolayer MoSe₂", "family": "amorphous insulators on monolayer channels", "design": {"channel": "MoSe2", "host": "Y", "guest": "Ta", "share": 0.1, "nitrogen": 0}, "what": "one periodic stack of partly crystallised Y₀.₉Ta₀.₁O₁.₆ and monolayer MoSe₂, with two interfaces", "formula": "Mo12Ta4Y40H8O74Se24", "method": "A stack is periodic, with one perfect trigonal prismatic sheet of 12 formula units between the two faces of a film of the insulator. The film was melted and quenched alone by the learned potential PET-MAD, with every mass set to 25 u, and four hydrogens on each face, which extra anions balance (two H₂O in an oxide). Restraints kept it within 21 Å, the anions apart, and each hydrogen on an anion near its face. That potential, with D3's dispersion, laid the sheet on the film and set the stack's height. Then r²SCAN+rVV10 relaxed its atoms for up to about eight steps at Γ, and r²SCAN at one other k-point lined up the sheet and the film's middle by the potentials at their atoms. The insulator's edges are medians over 6 cells of the glass alone, which PET-MAD quenched and r²SCAN relaxed. They are from PBE0 with 1/ε∞ of exact exchange, in one snapshot of PET-MAD's zero-point and 300 K vibrations. The sheet is cut from the 2H crystal, as r²SCAN+rVV10 relaxes that. Its edges are the free sheet's in HSE06, each moved as spin–orbit coupling moves r²SCAN's. The code is our DFT code, but for the crystal, the spin–orbit shifts and the glass's ε∞, which are VASP's.", "check_against_measurements": {"summary": "This method failed its check, against 20 barriers for holes by photoemission on MoS₂ and WS₂ of one or more layers. A change of insulator was 1.31 eV off (root mean square), where 0.5 was allowed and predicting no change gives 1.28. The values were 1.0 eV off, and the worst, one each of TiO₂ and ZnO, 2.5 eV. Three changes of channel on silica were 0.95 eV off, against 0.57. Six conduction edges by internal photoemission were from 0.4 eV too low to 1.4 eV too high. These figures are from before hydrogen was tethered to the anions in the melt. The channel's gap, which the barrier for electrons subtracts, is unchecked, as are the density, the permittivity and the bonds.", "properties": {}}, "caveats": ["The barriers rest on the dipoles of the film's faces, which the potential and the assumed amount of hydrogen set, and the standard errors leave that out. The potential feels no long-range field, and nothing keeps a film unpolarised. So a stack's barriers are for the film's middle, between faces whose own can differ by 2 eV. An insulator that is grown on a sheet may meet it quite differently, and its screening of the sheet's gap isn't included.", "A stack has a gap if r²SCAN gives it over 0.3 eV at its one k-point. The others are averaged in, and the mean is unsound if they are the majority.", "By our own rule, a cell is partly crystallised if its cations' strongest Bragg peak is over half a perfect crystal's. Glassy ones have 0.15 to 0.4 of it, and some lie between.", "The hybrid's gaps of these glasses can miss those of real films by about 2 eV either way. Silica's is 9.9 eV against a measured 8.9 (Afanas'ev and Stesmans, 2000).", "The quick quench leaves defects in some films, such as molecules of water, or silicon with under four anions."], "this_stack": {"electron_barrier_ev": 3.176, "hole_barrier_ev": 0.757, "r2scan_gap_at_one_k_point_ev": 1.131}, "mean_of_all_stacks": {"electron_barrier_ev": 2.909, "hole_barrier_ev": 1.024, "percent_with_a_gap": 100.0}, "partly_crystallised": true, "strongest_bragg_peak_of_the_cations": 0.557, "closest_pair_across_without_hydrogen": {"atoms": "Se–O", "angstrom": 3.17}, "hydrogens_on_no_anion": 0, "oxygens_with_two_or_more_hydrogens": 0, "quench_ps": 14.7, "structure_from_learned_potential": {"lattice_angstrom": [[11.46, 0.0, 0.0], [-5.73, 9.924, 0.0], [0.0, 0.0, 23.471]], "sites_fractional": [["Mo", 0.1529, 0.6548, 0.0697], ["Se", 0.8206, 0.3225, 0.9977], ["Se", 0.8161, 0.3249, 0.137], ["Mo", 0.3217, 0.9885, 0.0705], ["Se", 0.9881, 0.6577, 0.9979], ["Se", 0.985, 0.6548, 0.1395], ["Mo", 0.1541, 0.155, 0.0716], ["Se", 0.8197, 0.822, 0.9987], ["Se", 0.819, 0.82, 0.1391], ["Mo", 0.3193, 0.49, 0.0708], ["Se", 0.9857, 0.153, 0.002], ["Se", 0.9848, 0.1534, 0.1399], ["Mo", 0.4861, 0.8217, 0.0699], ["Se", 0.1532, 0.4883, 0.9992], ["Se", 0.1516, 0.4891, 0.141], ["Mo", 0.4855, 0.3212, 0.0696], ["Se", 0.1567, 0.9903, 0.0017], ["Se", 0.1538, 0.9874, 0.1413], ["Mo", 0.6516, 0.6548, 0.0687], ["Se", 0.317, 0.3221, 0.0017], ["Se", 0.3207, 0.3231, 0.1413], ["Mo", 0.8173, 0.9867, 0.0697], ["Se", 0.4851, 0.6551, 0.9992], ["Se", 0.4879, 0.6567, 0.1406], ["Mo", 0.6512, 0.1558, 0.0682], ["Se", 0.3198, 0.8213, 0.9993], ["Se", 0.3189, 0.8203, 0.1407], ["Mo", 0.8191, 0.491, 0.0673], ["Se", 0.4843, 0.1547, 0.9982], ["Se", 0.487, 0.1559, 0.1404], ["Mo", 0.987, 0.8223, 0.0696], ["Se", 0.6498, 0.4876, 0.9974], ["Se", 0.6532, 0.4889, 0.1387], ["Mo", 0.9865, 0.3231, 0.0698], ["Se", 0.6521, 0.9882, 0.9984], ["Se", 0.6523, 0.9915, 0.1396], ["O", 0.3296, 0.0747, 0.4068], ["Y", 0.5002, 0.1941, 0.7125], ["O", 0.1687, 0.849, 0.3432], ["Y", 0.723, 0.0946, 0.2882], ["O", 0.0908, 0.6068, 0.2794], ["Y", 0.1901, 0.8655, 0.7004], ["O", 0.9664, 0.6283, 0.7767], ["O", 0.1647, 0.508, 0.3776], ["O", 0.853, 0.3896, 0.4846], ["O", 0.4097, 0.9808, 0.6591], ["Y", 0.1532, 0.0443, 0.3454], ["O", 0.1655, 0.2262, 0.3791], ["O", 0.0226, 0.6364, 0.4532], ["Y", 0.9516, 0.068, 0.8202], ["O", 0.7158, 0.6049, 0.2799], ["Y", 0.993, 0.4076, 0.3213], ["Y", 0.2762, 0.736, 0.8248], ["Y", 0.8315, 0.8813, 0.6983], ["Y", 0.0546, 0.6725, 0.571], ["O", 0.0562, 0.6383, 0.6643], ["O", 0.5295, 0.5059, 0.5925], ["O", 0.8197, 0.4954, 0.8637], ["O", 0.3072, 0.0445, 0.7523], ["Y", 0.6356, 0.3861, 0.325], ["O", 0.2806, 0.7412, 0.7343], ["O", 0.9236, 0.1012, 0.7319], ["Y", 0.1064, 0.1537, 0.468], ["Y", 0.8298, 0.5225, 0.6886], ["Y", 0.052, 0.3215, 0.575], ["Y", 0.2735, 0.0841, 0.8339], ["Y", 0.5165, 0.8255, 0.4574], ["Y", 0.1707, 0.8614, 0.4443], ["O", 0.8518, 0.2023, 0.3582], ["O", 0.4102, 0.6265, 0.8465], ["Y", 0.8226, 0.8155, 0.4523], ["O", 0.5008, 0.2131, 0.5413], ["Ta", 0.9307, 0.4631, 0.813], ["O", 0.4048, 0.5988, 0.3232], ["O", 0.1749, 0.8495, 0.8443], ["O", 0.1728, 0.1919, 0.7911], ["O", 0.6086, 0.7543, 0.7491], ["O", 0.0433, 0.9804, 0.8806], ["O", 0.4265, 0.677, 0.6523], ["O", 0.5152, 0.194, 0.8364], ["O", 0.6263, 0.0956, 0.7427], ["Y", 0.6097, 0.7463, 0.3147], ["Y", 0.1515, 0.2183, 0.6979], ["Y", 0.9704, 0.7011, 0.31], ["Y", 0.4682, 0.017, 0.3673], ["O", 0.3666, 0.6022, 0.4706], ["Y", 0.3241, 0.4402, 0.3933], ["O", 0.8358, 0.5329, 0.5927], ["O", 0.0693, 0.984, 0.6718], ["O", 0.7016, 0.9651, 0.6605], ["O", 0.4907, 0.8739, 0.8155], ["Y", 0.6042, 0.4233, 0.8379], ["O", 0.3725, 0.2719, 0.6691], ["O", 0.7403, 0.6556, 0.6729], ["O", 0.851, 0.2628, 0.8478], ["Y", 0.5032, 0.8731, 0.7052], ["O", 0.2888, 0.445, 0.7334], ["O", 0.3862, 0.3413, 0.8685], ["Y", 0.2843, 0.7022, 0.326], ["Y", 0.4607, 0.2628, 0.4492], ["Y", 0.4202, 0.6131, 0.5636], ["O", 0.7404, 0.5738, 0.4875], ["O", 0.0356, 0.3332, 0.6687], ["O", 0.5198, 0.902, 0.5462], ["Y", 0.1555, 0.5515, 0.4692], ["Y", 0.3508, 0.2883, 0.5766], ["Y", 0.2489, 0.4085, 0.8241], ["O", 0.6637, 0.3549, 0.4145], ["O", 0.2697, 0.4176, 0.6059], ["O", 0.1668, 0.8792, 0.6086], ["O", 0.868, 0.0331, 0.4848], ["O", 0.6055, 0.0486, 0.4347], ["Ta", 0.0615, 0.9643, 0.5871], ["O", 0.0662, 0.2636, 0.8784], ["O", 0.0581, 0.3207, 0.4795], ["Y", 0.7186, 0.3229, 0.5651], ["O", 0.6475, 0.7603, 0.5247], ["O", 0.9069, 0.2644, 0.2478], ["O", 0.5202, 0.8911, 0.3096], ["O", 0.6908, 0.3015, 0.6571], ["O", 0.8518, 0.6815, 0.3902], ["O", 0.7686, 0.9278, 0.2626], ["Ta", 0.829, 0.5226, 0.4353], ["O", 0.7293, 0.9404, 0.8512], ["O", 0.9683, 0.8078, 0.5334], ["O", 0.3414, 0.8112, 0.4078], ["O", 0.6777, 0.6566, 0.8501], ["O", 0.2112, 0.0512, 0.5281], ["Y", 0.2036, 0.5512, 0.6746], ["Y", 0.6313, 0.0875, 0.8315], ["O", 0.0997, 0.1538, 0.5842], ["O", 0.5908, 0.1826, 0.3032], ["Y", 0.497, 0.5135, 0.6881], ["O", 0.8182, 0.198, 0.5801], ["O", 0.6616, 0.804, 0.3995], ["Y", 0.9436, 0.758, 0.8427], ["O", 0.8659, 0.894, 0.6029], ["O", 0.0395, 0.9569, 0.4214], ["Y", 0.7317, 0.9691, 0.5675], ["O", 0.9959, 0.9066, 0.2835], ["O", 0.1131, 0.5111, 0.8273], ["O", 0.854, 0.3713, 0.7471], ["O", 0.2425, 0.7965, 0.5162], ["O", 0.8613, 0.4829, 0.3479], ["O", 0.9187, 0.8733, 0.7819], ["O", 0.5927, 0.4211, 0.748], ["O", 0.4644, 0.3737, 0.3669], ["Y", 0.7437, 0.6624, 0.5759], ["Y", 0.8259, 0.1912, 0.448], ["Y", 0.8114, 0.1909, 0.6853], ["O", 0.3276, 0.3267, 0.4825], ["Y", 0.3797, 0.9763, 0.5659], ["O", 0.1485, 0.5439, 0.5672], ["Ta", 0.5958, 0.7597, 0.8276], ["H", 0.78, 0.9201, 0.2224], ["H", 0.9196, 0.919, 0.2745], ["H", 0.7046, 0.5994, 0.239], ["H", 0.9357, 0.2925, 0.2094], ["H", 0.0756, 0.2548, 0.9186], ["H", 0.3799, 0.3482, 0.9094], ["H", 0.9258, 0.2672, 0.8711], ["H", 0.0465, 0.9994, 0.9207]]}, "structure_after_r2scan": {"lattice_angstrom": [[11.46, 0.0, 0.0], [-5.73, 9.924, 0.0], [0.0, 0.0, 23.471]], "sites_fractional": [["Mo", 0.1034, 0.5889, 0.0735], ["Se", 0.7702, 0.2549, 0.0001], ["Se", 0.7663, 0.2549, 0.1411], ["Mo", 0.2709, 0.9207, 0.0731], ["Se", 0.9388, 0.59, 0.0015], ["Se", 0.935, 0.5865, 0.1441], ["Mo", 0.1021, 0.0862, 0.073], ["Se", 0.771, 0.7551, 0.0013], ["Se", 0.7685, 0.7547, 0.1429], ["Mo", 0.2693, 0.4215, 0.0729], ["Se", 0.9355, 0.0875, 0.0018], ["Se", 0.9357, 0.0877, 0.143], ["Mo", 0.4364, 0.7542, 0.0724], ["Se", 0.1034, 0.4239, 0.0022], ["Se", 0.1028, 0.4214, 0.1439], ["Mo", 0.436, 0.2535, 0.0716], ["Se", 0.1036, 0.9185, 0.0034], ["Se", 0.1038, 0.9205, 0.1443], ["Mo", 0.6027, 0.588, 0.0716], ["Se", 0.2675, 0.2532, 0.0022], ["Se", 0.2701, 0.2538, 0.1432], ["Mo", 0.769, 0.9211, 0.0719], ["Se", 0.4353, 0.5873, 0.0013], ["Se", 0.4372, 0.5882, 0.1434], ["Mo", 0.602, 0.0874, 0.071], ["Se", 0.2696, 0.7539, 0.0018], ["Se", 0.271, 0.7546, 0.1444], ["Mo", 0.7702, 0.4224, 0.0709], ["Se", 0.4344, 0.0862, 0.0005], ["Se", 0.4376, 0.0885, 0.1431], ["Mo", 0.9362, 0.7538, 0.0734], ["Se", 0.6029, 0.4214, 0.0003], ["Se", 0.6028, 0.4205, 0.1418], ["Mo", 0.9362, 0.2552, 0.0721], ["Se", 0.6022, 0.9198, 0.0006], ["Se", 0.6026, 0.9224, 0.1428], ["O", 0.3395, 0.0998, 0.4088], ["Y", 0.5144, 0.2146, 0.7103], ["O", 0.2096, 0.8974, 0.3358], ["Y", 0.7247, 0.0793, 0.3202], ["O", 0.1087, 0.6222, 0.2814], ["Y", 0.2058, 0.8859, 0.698], ["O", 0.9796, 0.6481, 0.7765], ["O", 0.1831, 0.5219, 0.377], ["O", 0.917, 0.4696, 0.4918], ["O", 0.4235, 0.0009, 0.6558], ["Y", 0.1596, 0.0635, 0.3422], ["O", 0.1884, 0.2489, 0.3777], ["O", 0.0423, 0.6816, 0.4217], ["Y", 0.9678, 0.0924, 0.819], ["O", 0.7191, 0.5879, 0.2729], ["Y", 0.0083, 0.4153, 0.3216], ["Y", 0.2909, 0.757, 0.8224], ["Y", 0.8478, 0.9068, 0.6959], ["Y", 0.0631, 0.6831, 0.5731], ["O", 0.0689, 0.6554, 0.6651], ["O", 0.5423, 0.5222, 0.5898], ["O", 0.8322, 0.5149, 0.8638], ["O", 0.3221, 0.0627, 0.7506], ["Y", 0.6589, 0.3965, 0.3285], ["O", 0.2989, 0.7638, 0.7323], ["O", 0.9384, 0.1252, 0.7314], ["Y", 0.1132, 0.176, 0.4649], ["Y", 0.8377, 0.5439, 0.6902], ["Y", 0.0702, 0.3471, 0.572], ["Y", 0.2889, 0.104, 0.8316], ["Y", 0.532, 0.8537, 0.4505], ["Y", 0.1861, 0.8954, 0.4475], ["O", 0.894, 0.2314, 0.3713], ["O", 0.4252, 0.65, 0.8455], ["Y", 0.8305, 0.8336, 0.4498], ["O", 0.515, 0.2355, 0.5423], ["Ta", 0.9438, 0.4826, 0.8133], ["O", 0.4306, 0.6108, 0.3256], ["O", 0.1903, 0.8708, 0.844], ["O", 0.1908, 0.2164, 0.7902], ["O", 0.6256, 0.7842, 0.7478], ["O", 0.062, 0.005, 0.8803], ["O", 0.4437, 0.7004, 0.6476], ["O", 0.5288, 0.2174, 0.8342], ["O", 0.6392, 0.1143, 0.7403], ["Y", 0.6407, 0.7248, 0.3189], ["Y", 0.1683, 0.2446, 0.6968], ["Y", 0.0035, 0.72, 0.3216], ["Y", 0.4433, 0.0191, 0.3549], ["O", 0.3787, 0.6245, 0.4679], ["Y", 0.3419, 0.4606, 0.3975], ["O", 0.8451, 0.5584, 0.5957], ["O", 0.0853, 0.0112, 0.6682], ["O", 0.7187, 0.9918, 0.6569], ["O", 0.5056, 0.8975, 0.8171], ["Y", 0.6196, 0.4461, 0.835], ["O", 0.3866, 0.2911, 0.6689], ["O", 0.7506, 0.6802, 0.6724], ["O", 0.8683, 0.2828, 0.8483], ["Y", 0.5192, 0.8948, 0.7019], ["O", 0.3048, 0.469, 0.7331], ["O", 0.4047, 0.3717, 0.8698], ["Y", 0.3098, 0.7117, 0.3237], ["Y", 0.4791, 0.2838, 0.4502], ["Y", 0.4238, 0.6197, 0.5596], ["O", 0.7633, 0.6063, 0.4868], ["O", 0.0481, 0.3541, 0.6667], ["O", 0.5497, 0.9622, 0.5321], ["Y", 0.1713, 0.5916, 0.4637], ["Y", 0.3628, 0.3027, 0.5755], ["Y", 0.2636, 0.4309, 0.8236], ["O", 0.697, 0.3615, 0.4276], ["O", 0.2828, 0.4308, 0.61], ["O", 0.1761, 0.8941, 0.6072], ["O", 0.8759, 0.0548, 0.4827], ["O", 0.6273, 0.0617, 0.4092], ["Ta", 0.0749, 0.9832, 0.5842], ["O", 0.0832, 0.2819, 0.8826], ["O", 0.0713, 0.3439, 0.4781], ["Y", 0.7335, 0.3523, 0.565], ["O", 0.6542, 0.7832, 0.5227], ["O", 0.8936, 0.2418, 0.2601], ["O", 0.5064, 0.8974, 0.3045], ["O", 0.7066, 0.3228, 0.6554], ["O", 0.8207, 0.6788, 0.382], ["O", 0.7708, 0.923, 0.2733], ["Ta", 0.847, 0.5479, 0.4343], ["O", 0.7461, 0.9649, 0.8505], ["O", 0.9859, 0.8288, 0.5299], ["O", 0.3445, 0.8223, 0.4074], ["O", 0.6926, 0.6805, 0.8476], ["O", 0.2299, 0.0644, 0.5258], ["Y", 0.2201, 0.5728, 0.6725], ["Y", 0.6469, 0.1113, 0.8286], ["O", 0.1124, 0.1718, 0.575], ["O", 0.6038, 0.1946, 0.3074], ["Y", 0.5082, 0.5322, 0.6848], ["O", 0.8342, 0.2281, 0.5719], ["O", 0.6823, 0.8383, 0.3942], ["Y", 0.9602, 0.7819, 0.8397], ["O", 0.8798, 0.9146, 0.5998], ["O", 0.0443, 0.9718, 0.4177], ["Y", 0.7448, 0.9926, 0.5635], ["O", 0.0002, 0.9061, 0.2855], ["O", 0.1271, 0.5309, 0.8272], ["O", 0.8621, 0.3889, 0.7484], ["O", 0.243, 0.8041, 0.5142], ["O", 0.876, 0.4917, 0.3501], ["O", 0.9398, 0.9005, 0.7797], ["O", 0.6116, 0.4438, 0.745], ["O", 0.5047, 0.4112, 0.375], ["Y", 0.7546, 0.6861, 0.5751], ["Y", 0.8353, 0.2229, 0.454], ["Y", 0.8265, 0.2141, 0.6834], ["O", 0.3413, 0.3469, 0.4837], ["Y", 0.3904, 0.9976, 0.5633], ["O", 0.1766, 0.5702, 0.5682], ["Ta", 0.6106, 0.7852, 0.8261], ["H", 0.7832, 0.9451, 0.2334], ["H", 0.9193, 0.912, 0.2782], ["H", 0.7108, 0.5805, 0.2321], ["H", 0.8851, 0.2482, 0.2198], ["H", 0.1147, 0.2526, 0.9145], ["H", 0.4114, 0.3979, 0.9093], ["H", 0.9364, 0.285, 0.875], ["H", 0.0621, 0.0232, 0.9203]]}, "definitions": "The barrier for holes is the channel's valence edge less the insulator's, and that for electrons is the insulator's conduction edge less the channel's. By our own rule, the glass's valence edge passes over one filled level for every 20 anions, which in oxides usually puts it 0.2 to 0.7 eV under the highest, and with nitrogen can put it further. Its conduction edge passes over up to as many empty levels that are spread over fewer than ten atoms.", "run_times": ["r²SCAN and HSE06 on the channel in our DFT code, 2 runs (3 to 12 atoms): 10 to 58 s each on 16 vCPUs (AMD EPYC).", "melt, quench and vibrations of the glass with PET-MAD, 6 runs (99 atoms): 1,136 to 1,350 s each on 4 vCPUs (AMD EPYC, Intel Xeon).", "r²SCAN relaxation of the glass in our DFT code, 6 runs (99 atoms): 85 to 481 s each on 16 vCPUs (AMD EPYC, Intel Xeon).", "levels of the glass in our DFT code, once with HSE06 and twice with dielectric-dependent PBE0, 6 runs (99 atoms): 173 to 335 s each on 16 vCPUs (AMD EPYC).", "melt and quench of the film with PET-MAD, 16 runs (126 atoms): 772 to 1,404 s each on 4 vCPUs (AMD EPYC, Intel Xeon).", "relaxation of the sheet on the film with PET-MAD and D3, 16 runs (162 atoms): 324 to 1,175 s each on 4 vCPUs (AMD EPYC, Intel Xeon).", "r²SCAN+rVV10 relaxation of the stack in our DFT code, 16 runs (162 atoms): 83 to 150 s each on 16 vCPUs (AMD EPYC)."]}